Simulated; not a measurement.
{"step": "AlH3Cl* + MoCl3* → MoHCl3* + AlH2Cl*", "face": "Mo(110)", "about": "Part of a network of reactions for the thermal atomic layer deposition of Mo on itself. The slab was cut from the crystal at rev-vdW-DF2's lattice (a = 3.149 Å), and is 6.7 Å thick, with its lowest 50% of atoms held. In rev-vdW-DF2's tests of this slab with Cl, CO and an adatom, a finer k-mesh than the energies' moved an energy of adsorption by up to 0.03 eV (1.5%), a wider cell (where the site was the same) by 0.02 eV (0.8%), and more held layers by 0.02 eV (0.9%), where the percentages are of those energies' mean size. ", "method": "Plane-wave PAW DFT in our DFT code. rev-vdW-DF2 made the structures and vibrations, from starts that learned potentials proposed, and r²SCAN+rVV10, optB88-vdW and RPBE are single points on those structures. optB88-vdW is close kin to rev-vdW-DF2, so their agreement shows little, and RPBE has no dispersion, so it binds large fragments too weakly. A star marks what is adsorbed. Each fragment is alone in its cell on a clean face, where a film that grows is crowded and rough. Energies are electronic, with no zero-point energy unless they say so. The slab is Mo64, with its lowest 32 atoms held, in a cell of 1.12 nm² by 25 Å, with a dipole correction. Its k-mesh is 2×2 shifted for structures and 3×3 for energies, which are extrapolated from a Gaussian smearing of 0.2 eV. Each energy had a search for lower electronic states. rev-vdW-DF2's also tested for a magnet, and the other methods have spin only where it found one. Reactants and products are each at their lowest found, and apart, from runs that aren't among those timed here.", "search": "The learned potential PET-MAD began 36 scans and 80 guesses with the bonds half made, and refined the lowest.", "known_errors": ["Against 9 binding energies of H, O and small molecules on Ru, Rh and Ir, derived from measurements, the mean absolute error was 0.33 eV (29% of the mean size) in rev-vdW-DF2, 0.49 (43%) in r²SCAN+rVV10, 0.33 (29%) in optB88-vdW and 0.29 (25%) in RPBE. In rev-vdW-DF2, all of them were too strong. RPBE's error is mostly that of NH₃ and two alkanes, which it binds too weakly or not at all. In rev-vdW-DF2, 7 differences between them of over 0.2 eV (0.61 on average) were 25% off, and 100% had the right sign. So rev-vdW-DF2 missed our pass mark (0.2 eV and 25%, with differences under 50% off and 85% right in sign). Trends between faces are barely tested. No measured case had a halogen, a precursor or a large ligand, or was on Mo or a compound.", "In all 26 whole reactions that were checked against tabulated enthalpies (of metal halides, carbonyls and RuO₄), all four methods put the way from the gaseous precursor to the film too far uphill, by a mean 1.6 to 1.9 eV a molecule (47% to 57% of the mean size). Their spread doesn't show this error, and how it's shared among the steps is unknown.", "A random 162 steps were searched again on PET-MAD alone, about three times as hard and from another seed. In rev-vdW-DF2 its top was over 0.1 eV lower (about 14% of a typical barrier) in 24, and that much higher in 11. Only 10 of the lower ones were converged saddles that lead to the products, and those were at most 0.5 eV lower.", "As a test of the program alone, VASP made r²SCAN+rVV10 single points on the same structures for 1099 steps of smaller fragments without spin. Its barriers differed from our DFT code's by a mean 0.004 eV (0.6% of their mean size), and by at most 0.03."], "outcome": "Its barrier is unknown, which doesn't show that the step is slow. The search with the potential found no path from these reactants to these products.", "reaction_energy_eV": {"rev-vdW-DF2": -1.02, "r²SCAN+rVV10": -1.07, "optB88-vdW": -1.03, "RPBE": -0.93, "range": "0.14 eV, 14% of their mean size (0.05 eV without RPBE)", "signs": "agree"}, "doubts": ["Some of these results are doubtful; see the notes after them."], "notes_on_the_results": {"doubts": ["AlH3Cl* is 0.12 eV higher in rev-vdW-DF2 in the lowest pose found with no bond past the usual limit."]}, "run_times": ["a search for a fragment's poses with the learned potential PET-MAD (69 atoms): 248 s on 16 vCPUs (Intel Xeon).", "a search for a step's saddles with the learned potential PET-MAD (73 atoms): 756 s on 16 vCPUs (AMD EPYC)."]}